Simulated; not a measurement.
{"formula": "MgAl2Te2Se2", "space_group": "C2", "property": "band gap", "method": {"name": "HSE06, without phonons or spin–orbit coupling, but for the values that name the coupling", "program": "dft", "known_error": "In our tests on 150 semiconductors to which it gave 1 to 4 eV, HSE06 missed the measured gap by 0.3 eV on average, and was up to about 1 eV too narrow in ionic ones."}, "notes": ["The change that spin–orbit coupling makes to the gap is from HSE06 made self-consistent with it.", "In our tests on 16 gaps under 4 eV, HSE06 with the coupling was 0.2 eV narrower than measured on average, and it can be 1 eV narrower in an ionic crystal.", "Coordinates of k are in the reciprocal axes of the conventional cell."], "structure": {"cell": {"a": 8.35, "b": 11.125, "c": 5.927, "beta": 133.2}, "sites": [["Mg", "2a", 0, 0, 0], ["Al", "2a", 0, 0.4936, 0], ["Al", "2b", 0, 0.7287, 0.5], ["Te", "4c", 0.2256, 0.3515, 0.4817], ["Se", "4c", 0.2258, 0.6212, 0.984]], "relaxed_in": "r²SCAN+rVV10", "starting_structure": "a calculated one from the Open Quantum Materials Database"}, "values": {"band_gap_eV": 2.79, "gap_type": "direct", "valence_top_at": "Γ", "conduction_bottom_at": "Γ", "least_direct_gap_eV": 2.79, "band_gap_with_spin_orbit_eV": 2.64, "least_direct_gap_with_spin_orbit_eV": 2.64}, "ground_state": {"method": "r²SCAN+rVV10", "program": "dft", "energy_above_hull_meV_per_atom": 14, "band_gap_eV": 2.41, "band_gap_with_spin_orbit_eV": 2.29, "magnetic_order": "none"}, "notes_on_the_results": {"notes": ["The valence bands are as high at the zone-boundary point k = (0, 0, 0.5), to within 0.01 eV."]}, "run_times": {"this_property": ["HSE06 single point with band energies (7 atoms, 48 k-points, bands at 4 k-points): 24 s on 16 vCPUs (AMD EPYC).", "HSE06 single point (7 atoms, 16 k-points): 9 s on 16 vCPUs (AMD EPYC).", "HSE06+SOC single point (7 atoms, 16 k-points): 57 s on 16 vCPUs (AMD EPYC).", "Together these used 24 vCPU-minutes."]}}